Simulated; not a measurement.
{"formula": "LaY3Pd2", "space_group": "Pmc2_1", "property": "relaxed structure and formation energy", "method": {"name": "r²SCAN", "program": "dft", "known_error": "On alloys and other crystals with few anions or none in our tests, it missed measured formation enthalpies by 0.05 eV per atom and volumes by 1.5% on average. Its competing phases and elements may have used any of our builds. Put on one zero, their energies agreed within 0.13 meV per atom in nine of ten, but about one magnetic run in fifty ended in another state."}, "notes": ["A learned potential took the relaxation's first steps, and DFT finished it. No distortion of lower symmetry was looked for, except any that an order of spins or orbitals brings, so the crystal may be unstable against one.", "The hull is built from a list of measured and predicted phases of these elements, in the same method. Most of those were relaxed by a learned potential and then loosely by DFT, which in a few left the potential's cell as it was.", "In our tests the cohesive energies of 22 transition metals missed by 0.4 eV per atom on average, and a compound carries its elements' errors in proportion.", "The states at the Fermi level are averaged over about 0.1 eV.", "A label such as Y1 counts that element's sites, in the structure's order.", "The formation energy is relative to double hcp La, hcp Y (ferromagnetic in r²SCAN, unlike the real metal; the moments lower that metal by about 40 meV per Y atom) and fcc Pd (ferromagnetic in r²SCAN, unlike the real metal; the moments lower that metal by about 10 meV per Pd atom).", "Our list of phases has no other structure of this formula, so none was compared."], "structure": {"cell": {"a": 5.002, "b": 8.863, "c": 7.166}, "sites": [["La", "2a", 0, 0.0825, 0], ["Y", "2a", 0, 0.3408, 0.3722], ["Y", "2b", 0.5, 0.1707, 0.6509], ["Y", "2b", 0.5, 0.4257, 0.0285], ["Pd", "2a", 0, 0.3412, 0.77], ["Pd", "2b", 0.5, 0.1689, 0.2609]], "relaxed_in": "r²SCAN", "before_relaxation": {"source": "a calculated one from the Alexandria database", "space_group": "Pmc2_1", "cell": {"a": 4.974, "b": 8.907, "c": 7.205}, "sites": [["La", "2a", 0, 0.081, 0], ["Y", "2a", 0, 0.3375, 0.3724], ["Y", "2b", 0.5, 0.1737, 0.6558], ["Y", "2b", 0.5, 0.4262, 0.0318], ["Pd", "2a", 0, 0.3452, 0.7719], ["Pd", "2b", 0.5, 0.1639, 0.2614]]}}, "values": {"formation_energy_eV_per_atom": -0.597, "energy_above_hull_meV_per_atom": 24, "cohesive_energy_eV_per_atom": 4.68, "band_gap_eV": 0.0, "states_at_fermi_level_per_eV_per_atom": 0.95, "unenhanced_sommerfeld_coefficient_mJ_per_K2_per_mol_of_atoms": 2.23, "density_g_per_cm3": 6.47, "volume_Å3_per_atom": 26.48, "magnetic_order": "none", "dimensions_of_bonding": 3, "is_polar": true, "nearest_neighbours_Å": {"Y–Pd": 2.8, "La–Pd": 2.82}, "neighbours": {"La": "3 Pd (1 at 2.82 and 2 at 3.22 Å), 8 Y at 3.51 to 3.94 Å and 2 La at 3.87 Å [2 more Pd at 3.76 Å]", "Y1": "4 Pd (1 at 2.85, 1 at 2.91 and 2 at 3.04 Å), 6 Y (2 at 3.43, 2 at 3.54 and 2 at 3.59 Å) and 2 La at 3.51 and 3.86 Å", "Y2": "4 Pd (1 at 2.80, 2 at 3.04 and 1 at 3.11 Å), 4 Y (1 at 3.53, 2 at 3.54 and 1 at 3.68 Å) and 4 La (2 at 3.53 and 2 at 3.62 Å)", "Y3": "3 Pd (1 at 2.82 and 2 at 3.20 Å) and 6 Y at 3.43 to 3.68 Å [2 more Pd at 3.68 Å]", "Pd1": "1 La at 2.82 Å and 6 Y at 2.85 to 3.20 Å", "Pd2": "5 Y at 2.80 to 3.11 Å and 2 La at 3.22 Å"}, "lowest_mixture_of_other_formulas": [{"formula": "YPd", "space_group": "Cmcm", "share_of_atoms": 0.5, "formation_energy_eV_per_atom": -0.921, "structure_is_from": "the Materials Project"}, {"formula": "Y3Pd", "space_group": "Pnma", "share_of_atoms": 0.333, "formation_energy_eV_per_atom": -0.481, "structure_is_from": "the Materials Project"}, {"formula": "La", "share_of_atoms": 0.167}], "energy_above_that_mixture_meV_per_atom": 24}, "notes_on_the_results": {"notes": ["The relaxed crystal is itself among the listed phases, one from Alexandria.", "No lower state came from starting with parallel or opposed spins."]}, "run_times": {"relaxation_and_ground_state": ["The learned potential PET-MAD, first guess at the structure, which DFT may not use (12 atoms): 9 s on 4 vCPUs (AMD EPYC).", "r²SCAN single point, 14 runs (12 atoms): from 24 s (108 k-points, light settings) to 74 s (108 k-points, spin-polarised, light settings) on 4 vCPUs (AMD EPYC), summing to 14 min.", "r²SCAN single point, 6 runs (12 atoms): from 18 s to 23 s (both of those: 108 k-points, spin-polarised, light settings) on 16 vCPUs (AMD EPYC), summing to 2.0 min.", "r²SCAN relaxation (12 atoms, 120 k-points, 5 steps): 21 s on 16 vCPUs (AMD EPYC).", "r²SCAN single point with band energies (12 atoms, 144 k-points, bands at 156 k-points): 29 s on 16 vCPUs (AMD EPYC).", "Together these used 1.7 vCPU-hours."]}}